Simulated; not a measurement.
{"formula": "DyVO4", "space_group": "I4_1/a", "property": "relaxed structure and formation energy", "method": {"name": "r²SCAN", "program": "our DFT code", "known_error": "On compounds of trivalent lanthanides with 4f in the core in our tests, it missed measured volumes by 1.5% and five formation enthalpies by 0.1 eV per atom on average. Its competing phases and elements may have used one too. Put on one zero, their energies agreed within 0.13 meV per atom in nine of ten, but about one magnetic run in fifty ended in another state."}, "notes": ["A learned potential took the relaxation's first steps, and DFT finished it. No distortion of lower symmetry was looked for, except any that an order of spins or orbitals brings, so the crystal may be unstable against one.", "The hull is built from a list of measured and predicted phases of these elements, in the same method. Most of those were relaxed by a learned potential and then loosely by DFT, which in a few left the potential's cell as it was.", "The formation energy is relative to hcp Dy (taken without spin, though weak 5d moments would lower that metal by about 20 meV per atom in r²SCAN with 4f frozen), bcc V and O₂ molecules.", "The relaxed crystal is itself among the listed phases, one from the Materials Project.", "Dy is calculated as trivalent, with its 4f electrons held in the core, so their moment and levels are left out. Its PAW file is pslibrary's, regenerated with an added f projector that was set by agreement with VASP.", "Holding 4f in the core leaves false steps in formation energy from one lanthanide to the next. In our tests against measurement, and relative to La₂O₃, the sesquioxides in plain r²SCAN are bound too weakly by 0.4 eV for each Pr, 0.25 for Nd and 0.1 for Sm, and too strongly by up to 0.1 for Tb to Er and 0.2 for Tm. Gd's and Lu's, with 4f in the valence, are 0.15 and 0.2 too weak on that scale. The steps are smaller in alloys. The energy above the hull mostly cancels these steps. A frozen 4f shell overstates the lanthanides' contraction. In our r²SCAN tests against measured cells, insulators' volumes were typically 2% too large with Pr or Nd and 1 to 2% too small with Dy to Tm, against 0.5% too large with Y, La or Lu.", "The gap in r²SCAN is usually too narrow, but the 4f levels that are left out, above all Pr's and Tb's, can really lie inside a wide gap, and make the real one narrower still."], "values": {"formation_energy_eV_per_atom": -3.294, "energy_above_hull_meV_per_atom": 22, "band_gap_eV": 3.14, "gap_is_direct": true, "least_direct_gap_eV": 3.14, "density_g_per_cm3": 6.54, "volume_Å3_per_atom": 11.74, "magnetic_order_without_4f_moments": "none", "dimensions_of_bonding": 3, "is_polar": false, "nearest_neighbours_Å": {"V–O": 1.72, "Dy–O": 2.35}, "neighbours": {"Dy": "8 O (4 at 2.35 and 4 at 2.38 Å) [DyO₈ triangular dodecahedron]", "V": "4 O at 1.72 Å [VO₄ tetrahedron, angles 106 to 117°]", "O": "1 V at 1.72 Å and 2 Dy at 2.35 and 2.38 Å"}, "shortest_distances_of_other_pairs_Å": {"Dy–V": 3.55, "Dy–Dy": 3.76, "V–V": 3.76}, "lowest_mixture_of_other_formulas": [{"formula": "Dy5V2O12", "space_group": "C2/m", "share_of_atoms": 0.633, "formation_energy_eV_per_atom": -3.548, "structure_is_from": "Alexandria"}, {"formula": "V2O5", "space_group": "P4/n", "share_of_atoms": 0.35, "formation_energy_eV_per_atom": -2.478, "structure_is_from": "our own calculations"}, {"formula": "O2", "space_group": "C2/m", "share_of_atoms": 0.017, "formation_energy_eV_per_atom": -0.028, "structure_is_from": "the Materials Project"}], "energy_above_that_mixture_meV_per_atom": -179}, "measured": ["Measured on DyVO4 (I41/amd): band gap 3.72 eV (powder, diffuse reflectance).", "Measured on DyVO4 (I41/amd): band gap 3.65 eV (powder, diffuse reflectance).", "Measured on DyVO4 (I41/amd): optical gap 3.72 eV (roughly, at an unstated temperature, by diffuse reflectance, on a polycrystal).", "Measured on DyVO4 (I41/amd): volume 13.42 Å³/atom (diffraction)."], "structure": {"origin_choice": 2, "cell": {"a": 5.02, "c": 11.179}, "sites": [["Dy", "4a", 0, 0.25, 0.125], ["V", "4b", 0, 0.25, 0.625], ["O", "16f", 0.145, 0.0039, 0.2945]], "relaxed_in": "r²SCAN", "before_relaxation": {"source": "a calculated one from the Open Quantum Materials Database", "space_group": "I4_1/a", "origin_choice": 2, "cell": {"a": 5.031, "c": 11.199}, "sites": [["Dy", "4a", 0, 0.25, 0.125], ["V", "4b", 0, 0.25, 0.625], ["O", "16f", 0.1463, 0.0073, 0.2939]]}}, "notes_on_the_results": {"notes": ["Through its 8 O, Dy shares edges with 4 Dy, and corners with 8 V. Through its 4 O, V shares corners with 8 Dy.", "The crystal lies 22 meV per atom above another structure of this formula, a measured one (COD 1526060) in space group I4_1/amd. That structure has a formation energy of −3.316 eV per atom and 13.3 Å³ per atom, and is listed with 12 atoms in its primitive cell. On its own mesh of k-points, that structure's gap is 3.3 eV in r²SCAN.", "The V₂O₅ in the mixture lies 12 meV per atom below a measured form, which is in space group Pmmn (COD 2020756).", "No moments survive from a start with parallel spins.", "The band gap is direct, at Γ."]}, "run_times": {"relaxation_and_ground_state": ["The learned potential PET-OMat, first guess at the structure, which DFT may not use (12 atoms): 9 s on 4 vCPUs (AMD EPYC).", "Our DFT code, r²SCAN single point, 2 runs (12 atoms): 10 s (256 k-points) and 14 s (75 k-points, spin-polarised) on 4 vCPUs (AMD EPYC).", "Our DFT code, r²SCAN relaxation (12 atoms, 75 k-points, 6 steps): 11 s on 4 vCPUs (AMD EPYC).", "Our DFT code, r²SCAN single point with band energies, 2 runs (12 atoms, 75 k-points): 8 s (bands at 3 k-points) and 11 s (bands at 80 k-points) on 4 vCPUs (AMD EPYC).", "Together these used 4.2 vCPU-minutes."]}}